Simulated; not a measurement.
{"formula": "Ga3AlN4", "space_group": "P-43m", "property": "point defect", "of": {"defect": "N vacancy"}, "method": {"name": "r²SCAN supercell at one k-point, searched from several starting structures in PBEsol, corrected for its size, and set against HSE06's band edges", "program": "VASP 6.6.1, with our DFT code for the band edges and the permittivity, and pydefect 0.10.1 for the correction", "known_error": "Seven anion vacancies' levels were 0.6 eV from measured ones on average; formation energies were 0.5 eV off for Schottky and Frenkel pairs, nearly all in halides, and a like calculation of neutral oxygen vacancies was 0.8 eV off."}, "notes": ["The remaining notes are on the crystal's structure and ground state.", "The gap in r²SCAN is typically 20 to 30% too narrow, by our tests."], "caution": "Some of these results are doubtful; see the notes after them.", "structure": {"cell": {"a": 4.466}, "sites": [["Ga", "3c", 0, 0.5, 0.5], ["Al", "1a", 0, 0, 0], ["N", "4e", 0.2447, 0.2447, 0.2447]], "relaxed_in": "r²SCAN", "starting_structure": "a calculated one from the Open Quantum Materials Database"}, "values": {"host_band_gap_eV": 3.63, "stable_charges": [3, 2, 1, 0, -1], "transition_levels": [{"charges": "+3/+2", "above_valence_band_eV": 0.42, "below_conduction_band_eV": 3.21}, {"charges": "+2/+1", "above_valence_band_eV": 0.54, "below_conduction_band_eV": 3.09}, {"charges": "+1/0", "above_valence_band_eV": 3.2, "below_conduction_band_eV": 0.43}, {"charges": "0/-1", "above_valence_band_eV": 3.56, "below_conduction_band_eV": 0.07}], "formation_energy_with_fermi_level_at_valence_band_top_eV": {"+3": -0.83, "+2": -0.41, "+1": 0.13, "0": 3.33, "-1": 6.88, "-2": 11.31}, "formation_energy_with_fermi_level_in_mid_gap_eV": 1.95, "growth_for_these_energies": {"favours_the_defect": "most", "chemical_potentials_from_elements_at_0_K_eV": {"N": -1.31}, "in_equilibrium_with": ["the phases into which the crystal would decompose, in its place", "elemental Ga", "solid AlN from the Materials Project"]}, "opposite_growth": {"chemical_potentials_from_elements_at_0_K_eV": {"N": -1.03}, "in_equilibrium_with": ["the phases into which the crystal would decompose, in its place", "N₂ gas at 1000 K and 1 bar"], "adds_to_formation_energy_eV": 0.28}, "unpaired_electrons": {"+3": 0, "+2": 1, "+1": 0, "0": 1, "-1": 0}, "capture_of_a_carrier": {"charge_before": 2, "captures": "electron", "zero_phonon_line_eV": 3.09, "relaxation_energy_eV": 0.85, "mean_phonon_energy_meV": 44, "huang_rhys_factor": 19.5, "classical_barrier_to_nonradiative_capture_eV": 1.46, "emission_peak_if_radiative_eV": 2.23, "emission_width_at_300_K_eV": 0.55}}, "ground_state": {"method": "r²SCAN", "program": "our DFT code", "energy_above_hull_meV_per_atom": 12, "magnetic_order": "none"}, "notes_on_the_results": {"notes": ["Charges from +3 to −3 were calculated, in a supercell of 72 atoms whose images lie 10.0 Å apart. There, at one mean-value k-point, away from Γ, VASP relaxed 19 defect structures with PBEsol, and then, with r²SCAN, the best at each charge that the defect held. A relaxation stops, often at its first step in the second functional, once it is predicted to gain under 4 meV more in the first or 8 meV in the second, and that gain is counted. One that runs out of steps may have up to 50 meV left. The size correction (after Kumagai and Oba) uses a static permittivity of 9.4.", "Aligned by the mean electrostatic potential, HSE06's valence-band top lies 0.59 eV below r²SCAN's, and its conduction-band bottom 0.24 eV above r²SCAN's, whose gap is 2.80 eV with the supercell's settings. Unless it is said below, a deep level stays put while those edges move, so its depth changes by that edge's shift.", "At a charge of +3, its nearest Al (at first 1.89 Å away) moves about 0.45 Å outwards, and its 3 nearest Ga (at first 1.95 Å away) move about 0.4 Å outwards. At a charge of +2, with one unpaired electron, its nearest Al (at first 1.89 Å away) moves about 0.25 Å outwards, and its 3 nearest Ga (at first 1.95 Å away) move about 0.2 Å outwards. At a charge of +1, its nearest Al (at first 1.89 Å away) moves about 0.15 Å outwards, and its 3 nearest Ga (at first 1.95 Å away) move by under 0.05 Å on average. At a charge of 0, with one unpaired electron and 37% of the atoms' spin on two Ga, its nearest Al (at first 1.89 Å away) moves about 0.05 Å outwards, and its 3 nearest Ga (at first 1.95 Å away) move about 0.05 Å inwards. At a charge of −1, its nearest Al (at first 1.89 Å away) moves about 0.05 Å inwards, and its 3 nearest Ga (at first 1.95 Å away) move about 0.15 Å inwards.", "These energies put the crystal 12 meV per atom above its competing phases of other formulas, which is within the functional's error, so it is taken as level with them, which narrows the chemical potentials' range or fixes them.", "At a charge of +2 the defect can capture an electron from the conduction-band bottom, which frees 3.09 eV. The atoms then move, by 2.9 amu^½ Å in mass-weighted distance, and give 0.85 eV to phonons, so the emission peaks at 2.23 eV. Of that relaxation, 0.17 eV is the correction for the cell's size, mostly for the ions' polarisation beyond it. The motion and its forces are only those within the cell. By the forces that set off that motion, the phonons' mean energy is 44 meV, and so the Huang–Rhys factor is 19. That makes the band 0.46 eV wide at half its height in the cold, and 0.55 eV at 300 K. The two states' parabolas cross 1.5 eV up, which is the classical barrier to capture without light. Any error in HSE06's gap passes into these energies. Stiff modes rule the phonons' mean energy, so the Huang–Rhys factor is a lower bound. In our tests in GaN, this method's emission peaks were 0.15 to 0.9 eV too low.", "With the Fermi level at the valence-band top, the formation energy is 16.04 eV at a charge of −3. By these runs that charge is never stable, and in a larger cell the defect may not keep it.", "N₂ is taken as no richer than at 1000 K and 1 bar, and all else is at 0 K. With the Fermi level less than 0.28 eV above the valence-band top its energy is below zero, so it would form until it had pushed the Fermi level back.", "At a charge of −2, where it isn't stable, the last carriers may be the band's own, which only so small a cell holds near the defect. The size correction reaches 1.6 eV, so the energy at a charge of +3 is less sure. The level (+3/+2) lies inside r²SCAN's own valence band, and would leave the gap if it moved with that edge to HSE06's. The level (+2/+1) lies inside r²SCAN's own valence band, and would leave the gap if it moved with that edge to HSE06's. The level (0/−1) lies inside r²SCAN's own conduction band, and would leave the gap if it moved with that edge to HSE06's. The level (0/−1) lies so near the conduction-band bottom that the charge −1 may not be stable. The charge +2 is stable by only 0.06 eV, which is within this method's error, so it may not be stable at all. HSE06 often makes so wide a gap too narrow, by a few tenths of an eV or, in the widest, by over 2 eV, so levels may lie further from one edge or both than is given, and one just inside the true gap may be missed. The edges' error also passes into the formation energies of charged states, and of those with a shallow or localised carrier.", "The remaining notes are on the crystal's structure and ground state.", "Another structure of this formula, one from the Materials Project in space group Pm, lies 8 meV per atom below the crystal."]}, "run_times": {"this_property": ["Our DFT code, r²SCAN single point (8 atoms, 5×5×5 k-mesh): 5 s on 4 vCPUs (AMD EPYC).", "Our DFT code, HSE06 single point (8 atoms, 5×5×5 k-mesh): 6 s on 16 vCPUs (AMD EPYC).", "Our DFT code, r²SCAN single point with band energies (8 atoms, 256 k-points, bands at 4 k-points): 6 s on 4 vCPUs (AMD EPYC).", "Our DFT code, r²SCAN DFPT Γ-point phonons, permittivity and Born charges with their ground state (8 atoms, 256 k-points, further k-points of its own for the field's response): 11 s on 16 vCPUs (AMD EPYC).", "pydefect, finite-size charge corrections, 24 runs: 2 to 3 s each on 4 vCPUs, summing to 59 s.", "Its runs, timed or not, include those on the perfect crystal, and any on an element, but not those behind its hull of competing phases."]}}